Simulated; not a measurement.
{"formula": "PbFe2(SeO3)4", "space_group": "P1", "property": "Bader charges", "method": {"name": "r²SCAN+U (U = 2.5 eV on Fe), with Bader's analysis of the density", "program": "our DFT code", "known_error": "In our tests on over 100 crystals, our DFT code's and VASP's mean charges of an element differed by 0.01 e in the median, and by about 0.3 e at most, in perchlorates, where our DFT code's match a calculation with all the electrons."}, "notes": ["A Bader charge is not an oxidation state: in a salt it's usually smaller, and in an alloy it also counts how the atoms share the space.", "Our own script averages the atoms' charges, and gives any maximum of the density on a bond between two like atoms of a non-metal or metalloid to those atoms.", "The values leave out spin–orbit coupling.", "The remaining notes are on the crystal's structure and ground state.", "In our tests on oxides, the gap in r²SCAN with a U missed measured ones by 0.5 eV on average, and was about as often too wide as too narrow.", "r²SCAN+U can choose the wrong magnetic order, or give one to a crystal that really has none."], "structure": {"cell": {"a": 5.252, "b": 6.793, "c": 7.711, "alpha": 94.08, "beta": 91.42, "gamma": 95.36}, "sites": [["Pb", "1a", -0.0318, 0.0023, 0.0056], ["Fe", "1a", 0.053, 0.9929, 0.4888], ["Fe", "1a", 0.5475, 0.4928, 0.9842], ["Se", "1a", 0.0377, 0.4423, 0.7304], ["Se", "1a", 0.0651, 0.5437, 0.2424], ["Se", "1a", 0.5349, 0.7897, 0.6592], ["Se", "1a", 0.5612, 0.1928, 0.3129], ["O", "1a", 0.0399, 0.7037, 0.417], ["O", "1a", 0.0621, 0.2828, 0.5543], ["O", "1a", 0.2061, 0.3423, 0.8929], ["O", "1a", 0.2655, 0.0672, 0.2793], ["O", "1a", 0.3579, 0.9826, 0.6422], ["O", "1a", 0.3768, 0.5958, 0.1938], ["O", "1a", 0.4909, 0.7483, 0.874], ["O", "1a", 0.6255, 0.2419, 0.1013], ["O", "1a", 0.7291, 0.3814, 0.7827], ["O", "1a", 0.7506, 0.0033, 0.3208], ["O", "1a", 0.834, 0.9153, 0.6874], ["O", "1a", 0.8966, 0.6455, 0.0795]], "relaxed_in": "r²SCAN+U (U = 2.5 eV on Fe)", "starting_structure": "a calculated one from the Materials Project"}, "values": {"mean_charges_e": {"Pb": 1.54, "Fe": 2.0, "Se": 2.08, "O": -1.15}, "mean_basin_volumes_Å3": {"Pb": 22.8, "Fe": 7.6, "Se": 15.2, "O": 14.5}}, "ground_state": {"method": "r²SCAN+U", "program": "our DFT code", "energy_above_hull_meV_per_atom": 0, "magnetic_order": "antiferromagnetic"}, "run_times": {"this_property": ["Our DFT code, r²SCAN+U single point with Bader charges (38 atoms, 80 k-points, spin-polarised): 2.8 min on 16 vCPUs (AMD EPYC)."]}}